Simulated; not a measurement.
{"material": "amorphous SiO₂/largely crystalline HfO₂ with an oxide layer of 50% Dy and 50% V", "family": "dipole layers between amorphous silica and largely crystalline hafnia", "design": {"dopant": "Dy", "codopant": "V", "share": 50}, "added_cations_1e14_per_cm2": {"Dy": 3.63, "V": 3.63}, "method": "Learned potentials made this structure. NEP89 quenched the two films, and PET-MAD relaxed them, and then, with every mass set to 25 u, melted the middle of the stack at 5000 K, held it at 3200 K for 4.5 ps, cooled it to 1400 K in 9 ps and then to 100 K, and relaxed it. r²SCAN in our DFT code at 500 eV (PAW, Γ point, dipole correction) then relaxed it for up to 12 steps, towards 0.12 eV/Å. Atoms tagged 0 stayed where the potentials put them, and those tagged 2 moved as one body. The undoped stacks' and crystalline oxides' values were calculated beforehand in our DFT code, with the same PAW files. A threshold shift is the vacuum step of a blank, which is the same stack with a layer of HfO₂, less this stack's. The learned potential is poor for open 4f shells, so it melted Y in place of Dy, and only the DFT relaxation tells the two apart. There Dy is trivalent, with its 4f electrons held in the core, so their levels are left out of the gap.", "check_against_measurements": "This method missed its check: for six elements, differences between mean shifts were 0.32 V off, where 0.25 was allowed and predicting no change gives 0.44. That supports a large change's direction, and not its size. The other quantities are unchecked. Measured with Dy alone, in other stacks: about −0.25 V from a 1 nm cap, of which an unknown share reached the interface (Van Elshocht et al., Journal of Vacuum Science and Technology B 27, 209, 2009). No measured shift was compared for V.", "limits": "There is no silicon channel, gate metal or fixed charge, and the layer was put at the interface by hand. The potentials have no explicit long-range electrostatics. PET-MAD's energies favour large dipoles more than r²SCAN's do, so it probably exaggerates differences between layers. The slab's free faces can set its gap. The melt's height is fixed by an assumed volume for each oxide, which the added thickness mostly repeats.", "note": "This is one small glass. Its step scatters from glass to glass by 0.6 to 1.2 V, depending on the layer, so only the mean of many is a prediction. A state's shares are as our DFT code divides it among the atoms, and another division would give other shares.", "caution": "Some of these results are doubtful; see the notes after them.", "zero_of_the_shifts": "The blank only adds HfO₂ to HfO₂, which should shift nothing, yet its vacuum step lies 0.26 ± 0.05 V from that of the stack with no layer, for an unknown cause. So the zero of these shifts is unsure by about that much, and those from the blank were mostly more negative than the measured ones.", "threshold_shift_of_all_cells_V": {"mean": -0.297, "standard_error": 0.083, "cells": 126, "mean_from_the_stack_with_no_layer": -0.037}, "r2SCAN": {"vacuum_step_hafnia_less_silica_eV": 0.264, "slab_gap_eV": 2.053, "highest_filled_state_shares": {"O": 0.96, "Si": 0.0, "Hf": 0.04, "V": 0.0, "Dy": 0.0}, "lowest_empty_state_shares": {"O": 0.28, "Si": 0.01, "Hf": 0.0, "V": 0.68, "Dy": 0.02}, "threshold_shift_V": -1.886, "largest_force_left_eV_per_angstrom": 0.074, "dopants": {"Dy": {"effective_coordination_number": 5.26, "oxygen_bond_angstrom": 2.29, "share_of_its_oxygens_on_Si": 0.33, "share_of_its_oxygens_on_Hf": 0.38}, "V": {"effective_coordination_number": 3.87, "oxygen_bond_angstrom": 1.71, "share_of_its_oxygens_on_Si": 0.19, "share_of_its_oxygens_on_Hf": 0.38}}, "Si_O_Si_bridges": 44, "oxygens_on_one_Si": 8, "O_O_bonds": 0}, "structure_from_the_learned_potentials": {"cell_angstrom": [10.5, 10.5, 30.0], "elements": "O Si O Si O O O Si Si Si Si O O O O O O O Si O O O O O O O O Si Si O O O Si Si Si Si O O O O O Si O Si Si O O Si O O O Si Si Si O O Si O O O O O O O O O O Si Si O O Si O O O O Hf O Hf O Hf O O O O O O O Hf O O O O Hf O Hf Hf Hf Hf Hf O O O O O O O O Hf Hf O O O O O O O O Hf Hf O O Hf O Hf O O Hf O Hf O Hf O O Hf O Hf O Hf Hf O Hf O O V Dy Dy V O O O V O O O O V O O O O O O O O Dy Dy O", "tags": "111000110111011110001100110111010010110011110001111000000001000001000001122112111111121221121221221122221211112111222112122222222112112122121122111111111111111111111111", "positions_angstrom": [[8.66, 6.4, 12.132], [3.276, 2.242, 12.25], [6.546, 2.572, 10.08], [8.991, 2.382, 6.558], [5.299, 9.043, 7.458], [9.316, 6.219, 5.472], [3.532, 7.404, 15.762], [8.014, 0.587, 11.813], [4.609, 7.704, 8.041], [2.059, 4.862, 11.56], [6.254, 2.13, 11.627], [1.832, 9.75, 9.994], [9.418, 9.768, 7.82], [7.798, 2.222, 12.392], [7.295, 5.342, 10.146], [3.041, 6.177, 11.612], [4.384, 5.144, 9.732], [3.86, 3.095, 8.346], [1.38, 1.75, 6.917], [6.755, 5.609, 5.465], [2.546, 3.668, 12.506], [4.429, 7.7, 9.665], [10.026, 8.776, 5.471], [5.055, 3.831, 6.206], [6.982, 4.628, 12.746], [8.584, 0.925, 10.292], [8.08, 2.36, 7.912], [4.391, 6.45, 10.702], [10.137, 6.423, 11.369], [0.727, 10.224, 12.208], [10.437, 7.407, 7.67], [6.372, 0.485, 11.639], [5.292, 5.45, 6.138], [2.692, 6.386, 6.489], [2.541, 0.666, 9.559], [8.342, 5.941, 9.098], [5.697, 6.653, 11.662], [9.822, 5.887, 9.871], [0.071, 2.704, 6.831], [8.96, 0.892, 5.854], [1.97, 4.346, 10.016], [9.231, 0.893, 17.593], [0.483, 5.172, 12.075], [0.724, 9.159, 11.007], [9.948, 10.167, 6.322], [8.339, 5.241, 7.657], [8.464, 3.611, 5.639], [7.506, 1.546, 9.2], [8.246, 1.656, 18.577], [8.674, 10.068, 12.793], [4.865, 2.604, 12.239], [4.161, 2.634, 6.824], [5.199, 0.071, 7.972], [8.218, 5.172, 6.038], [0.951, 0.298, 6.319], [2.693, 2.35, 6.152], [10.4, 7.28, 6.039], [2.547, 5.174, 7.583], [3.906, 0.121, 8.951], [9.907, 8.966, 10.124], [8.208, 7.57, 8.939], [5.4, 6.366, 7.505], [3.919, 6.022, 5.455], [6.625, 0.3, 8.68], [1.715, 1.569, 8.481], [2.812, 1.615, 10.835], [4.995, 1.237, 6.846], [9.597, 8.398, 8.67], [3.162, 4.442, 8.91], [3.12, 7.67, 7.383], [1.366, 6.71, 5.638], [7.074, 5.803, 11.697], [5.375, 9.59, 21.011], [1.824, 9.718, 24.54], [1.825, 6.221, 24.545], [10.347, 5.021, 18.644], [4.008, 4.635, 20.449], [1.822, 2.718, 24.541], [6.926, 9.585, 18.646], [0.187, 6.134, 20.875], [4.297, 0.726, 20.412], [3.526, 6.901, 18.481], [0.045, 2.754, 20.845], [9.46, 1.64, 16.177], [7.96, 2.773, 20.749], [4.229, 4.471, 22.531], [8.318, 9.727, 20.134], [9.478, 4.476, 22.53], [2.975, 7.969, 24.116], [5.811, 8.043, 19.111], [0.227, 9.968, 20.867], [9.482, 7.968, 22.532], [0.595, 8.042, 19.176], [2.971, 0.969, 24.113], [6.75, 0.971, 22.728], [1.532, 6.074, 19.128], [0.389, 9.719, 23.011], [5.64, 6.22, 23.015], [4.214, 7.882, 20.403], [9.417, 7.928, 20.316], [9.475, 0.975, 22.528], [1.504, 4.471, 22.726], [9.515, 9.723, 24.479], [9.513, 2.723, 24.481], [8.157, 6.253, 20.616], [9.517, 6.22, 24.487], [5.751, 10.007, 17.034], [2.359, 8.929, 13.969], [1.496, 9.985, 19.1], [9.298, 4.501, 20.345], [6.754, 4.472, 22.725], [10.017, 7.994, 15.484], [7.871, 4.468, 18.733], [5.449, 6.178, 20.855], [4.225, 0.97, 22.531], [7.076, 6.22, 24.544], [4.266, 9.721, 24.489], [0.58, 0.028, 14.915], [6.593, 2.832, 19.192], [8.22, 0.971, 24.113], [10.499, 0.83, 18.594], [4.266, 6.218, 24.484], [8.225, 7.97, 24.115], [1.509, 7.97, 22.725], [2.971, 4.468, 24.115], [7.073, 2.722, 24.542], [6.756, 7.969, 22.727], [5.636, 2.722, 23.015], [7.075, 9.719, 24.542], [9.335, 1.17, 20.47], [2.575, 4.232, 19.134], [5.637, 9.719, 23.016], [5.977, 0.797, 19.338], [9.516, 4.444, 15.337], [0.386, 2.721, 23.012], [5.023, 2.717, 20.78], [8.223, 4.471, 24.114], [1.5, 0.97, 22.724], [1.576, 8.146, 15.9], [0.388, 6.221, 23.015], [5.768, 2.377, 17.286], [6.729, 6.158, 19.091], [4.231, 7.976, 22.534], [4.263, 2.72, 24.483], [5.662, 0.982, 16.168], [3.393, 2.824, 17.375], [8.996, 4.05, 13.17], [4.259, 6.379, 16.917], [3.0, 9.485, 20.303], [8.538, 9.988, 17.203], [3.771, 4.824, 16.552], [1.68, 10.395, 13.675], [5.358, 4.495, 18.971], [1.43, 3.06, 16.195], [0.008, 2.58, 13.848], [0.702, 7.624, 11.611], [10.464, 2.95, 15.48], [8.328, 7.504, 18.438], [2.837, 1.206, 13.394], [2.854, 6.326, 20.772], [1.181, 6.541, 17.03], [1.844, 9.476, 17.23], [6.91, 0.796, 15.01], [2.93, 1.18, 18.985], [4.066, 1.282, 15.748], [8.882, 9.925, 14.958], [9.535, 6.265, 16.955], [5.976, 6.395, 17.06]]}, "structure_after_r2SCAN": {"cell_angstrom": [10.5, 10.5, 30.0], "elements": "O Si O Si O O O Si Si Si Si O O O O O O O Si O O O O O O O O Si Si O O O Si Si Si Si O O O O O Si O Si Si O O Si O O O Si Si Si O O Si O O O O O O O O O O Si Si O O Si O O O O Hf O Hf O Hf O O O O O O O Hf O O O O Hf O Hf Hf Hf Hf Hf O O O O O O O O Hf Hf O O O O O O O O Hf Hf O O Hf O Hf O O Hf O Hf O Hf O O Hf O Hf O Hf Hf O Hf O O V Dy Dy V O O O V O O O O V O O O O O O O O Dy Dy O", "tags": "111000110111011110001100110111010010110011110001111000000001000001000001122112111111121221121221221122221211112111222112122222222112112122121122111111111111111111111111", "positions_angstrom": [[8.682, 6.314, 12.125], [3.324, 2.163, 12.269], [6.602, 2.542, 10.129], [8.991, 2.382, 6.558], [5.299, 9.043, 7.458], [9.316, 6.219, 5.472], [3.671, 7.088, 15.771], [8.09, 0.507, 11.83], [4.609, 7.704, 8.041], [2.097, 4.801, 11.577], [6.334, 2.075, 11.681], [1.818, 9.724, 9.943], [9.418, 9.768, 7.82], [7.883, 2.127, 12.436], [7.288, 5.32, 10.113], [3.074, 6.123, 11.623], [4.395, 5.134, 9.713], [3.86, 3.095, 8.346], [1.38, 1.75, 6.917], [6.755, 5.609, 5.465], [2.602, 3.604, 12.503], [4.457, 7.672, 9.67], [10.026, 8.776, 5.471], [5.055, 3.831, 6.206], [7.034, 4.478, 12.677], [8.624, 0.882, 10.282], [8.08, 2.36, 7.912], [4.421, 6.416, 10.715], [10.157, 6.331, 11.36], [0.866, 10.078, 12.245], [10.437, 7.407, 7.67], [6.447, 0.426, 11.656], [5.292, 5.45, 6.138], [2.692, 6.386, 6.489], [2.532, 0.647, 9.562], [8.342, 5.941, 9.098], [5.73, 6.569, 11.675], [9.822, 5.839, 9.853], [0.071, 2.704, 6.831], [8.96, 0.892, 5.854], [1.981, 4.32, 10.019], [9.36, 0.636, 17.639], [0.51, 5.089, 12.073], [0.763, 9.09, 10.997], [9.948, 10.167, 6.322], [8.339, 5.241, 7.657], [8.464, 3.611, 5.639], [7.534, 1.526, 9.22], [8.374, 1.375, 18.632], [8.788, 9.967, 12.76], [4.914, 2.518, 12.252], [4.161, 2.634, 6.824], [5.199, 0.071, 7.972], [8.218, 5.172, 6.038], [0.951, 0.298, 6.319], [2.693, 2.35, 6.152], [10.4, 7.28, 6.039], [2.547, 5.174, 7.583], [3.906, 0.121, 8.951], [9.926, 8.94, 10.126], [8.208, 7.57, 8.939], [5.4, 6.366, 7.505], [3.919, 6.022, 5.455], [6.625, 0.3, 8.68], [1.715, 1.569, 8.481], [2.824, 1.572, 10.844], [4.995, 1.237, 6.846], [9.597, 8.398, 8.67], [3.162, 4.442, 8.91], [3.12, 7.67, 7.383], [1.366, 6.71, 5.638], [7.103, 5.701, 11.689], [5.498, 9.276, 21.051], [1.938, 9.402, 24.589], [1.939, 5.904, 24.593], [10.449, 4.749, 18.676], [4.124, 4.314, 20.495], [1.936, 2.402, 24.59], [7.069, 9.259, 18.687], [0.311, 5.825, 20.912], [4.427, 0.404, 20.454], [3.668, 6.57, 18.492], [0.163, 2.445, 20.876], [9.557, 1.444, 16.238], [8.066, 2.462, 20.806], [4.343, 4.154, 22.58], [8.439, 9.431, 20.173], [9.593, 4.16, 22.578], [3.089, 7.653, 24.165], [5.928, 7.736, 19.151], [0.349, 9.646, 20.895], [9.596, 7.652, 22.58], [0.707, 7.731, 19.202], [3.085, 0.652, 24.162], [6.864, 0.655, 22.776], [1.656, 5.76, 19.166], [0.503, 9.402, 23.06], [5.754, 5.904, 23.064], [4.343, 7.572, 20.46], [9.555, 7.634, 20.375], [9.59, 0.659, 22.577], [1.618, 4.154, 22.775], [9.629, 9.406, 24.528], [9.627, 2.406, 24.529], [8.279, 5.962, 20.656], [9.631, 5.904, 24.535], [5.879, 9.717, 17.075], [2.464, 8.791, 14.047], [1.611, 9.68, 19.137], [9.415, 4.197, 20.396], [6.868, 4.155, 22.774], [10.164, 7.765, 15.487], [7.982, 4.159, 18.801], [5.567, 5.858, 20.892], [4.339, 0.654, 22.579], [7.19, 5.904, 24.592], [4.38, 9.405, 24.537], [0.639, -0.064, 14.896], [6.708, 2.518, 19.249], [8.335, 0.654, 24.161], [10.631, 0.539, 18.626], [4.38, 5.901, 24.533], [8.339, 7.653, 24.164], [1.623, 7.653, 22.774], [3.086, 4.152, 24.164], [7.187, 2.406, 24.591], [6.87, 7.652, 22.775], [5.75, 2.405, 23.063], [7.189, 9.402, 24.59], [9.451, 0.871, 20.529], [2.695, 3.922, 19.157], [5.751, 9.403, 23.064], [6.107, 0.479, 19.377], [9.595, 4.259, 15.404], [0.5, 2.404, 23.06], [5.133, 2.4, 20.809], [8.337, 4.154, 24.163], [1.614, 0.653, 22.773], [1.731, 7.834, 15.934], [0.502, 5.905, 23.064], [5.879, 2.052, 17.323], [6.843, 5.85, 19.155], [4.345, 7.659, 22.582], [4.377, 2.403, 24.532], [5.781, 0.677, 16.194], [3.506, 2.508, 17.424], [9.06, 3.961, 13.267], [4.397, 6.059, 16.939], [3.13, 9.16, 20.297], [8.683, 9.734, 17.212], [3.927, 4.495, 16.569], [1.796, 10.26, 13.733], [5.467, 4.182, 19.006], [1.539, 2.813, 16.178], [0.036, 2.452, 13.859], [0.733, 7.531, 11.543], [10.546, 2.744, 15.518], [8.432, 7.245, 18.494], [2.912, 1.115, 13.403], [2.975, 6.012, 20.792], [1.306, 6.254, 17.063], [1.922, 9.186, 17.242], [7.04, 0.498, 15.028], [3.062, 0.871, 19.018], [4.184, 0.974, 15.763], [8.986, 9.71, 14.97], [9.656, 6.052, 17.027], [6.109, 6.101, 17.089]]}, "notes_on_the_results": {"known_limit": "Where our DFT code holds a lanthanide's 4f shell in the core, it uses pslibrary's PAW files with an added f projector. That projector was set by agreement with VASP, so a repeat in VASP isn't wholly independent. "}, "run_times": ["melt and quench of 2 cells with the learned potential PET-MAD, 64 runs (168 atoms): 2,543 to 5,725 s each on 4 vCPUs (AMD EPYC, Intel Xeon).", "r²SCAN relaxation in our DFT code, 128 runs (168 atoms): 115 to 1,198 s each on 16 vCPUs (AMD EPYC, Intel Xeon).", "HSE06 single point in our DFT code, 4 runs (168 atoms): 693 to 1,513 s each on 16 vCPUs (AMD EPYC, Intel Xeon)."]}